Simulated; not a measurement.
{"formula": "K4IrO4", "space_group": "C2/m", "property": "lattice thermal conductivity", "of": {"temperature_K": 600}, "method": {"name": "the phonons' Boltzmann equation with three-phonon, four-phonon and isotope scattering but none by spins, and wave-like tunnelling between branches, on forces from r²SCAN", "program": "The DFT code, phono3py 4.13 and FourPhonon 1.3, with our own scripts for the force constants", "known_error": "In our tests near 300 K, some in PBEsol, crystals that were too anharmonic for this method or had imaginary modes came out at 0.3 to 4 times the measured value."}, "notes": ["The crystal is taken as perfectly ordered, and any mixing of its elements on one kind of site, as in a solid solution, would usually lower the conductivity, and greatly if their masses differ widely.", "An element's sites are numbered in the order in which the structure lists them.", "Wavevectors q are in the reciprocal axes of the conventional cell.", "The values leave out spin–orbit coupling.", "The remaining notes are on the crystal's structure and ground state.", "With spin–orbit coupling a gap in r²SCAN is usually too narrow, so it needn't be nearer the real one than the gap without.", "The magnetic orders were compared without spin–orbit coupling, which is strong on Ir, and can change which is lowest.", "r²SCAN can choose the wrong magnetic order, or give one to a crystal that really has none."], "caution": "Some of these results are doubtful; see the notes after them.", "structure": {"cell": {"a": 9.13, "b": 6.313, "c": 6.134, "beta": 105.58}, "sites": [["K", "4i", 0.192, 0, 0.586], ["K", "4i", 0.3783, 0, 0.1382], ["Ir", "2a", 0, 0, 0], ["O", "8j", 0.1102, 0.2137, 0.1993]], "relaxed_in": "r²SCAN", "starting_structure": "a calculated one from the Materials Project"}, "values": {"conductivity_W_per_m_K": null}, "ground_state": {"method": "r²SCAN", "program": "dft", "energy_above_hull_meV_per_atom": 0, "magnetic_order": "antiferromagnetic"}, "notes_on_the_results": {"notes": ["The conductivity isn't settled, since in displacements as large as thermal motion's at 600 K the cubic forces are 30.5% of the harmonic ones, and we trust force constants of the lattice at rest only up to 30%. The fitted force constants give no imaginary phonon.", "Its phonons' widths are on average 12.6% of their frequencies, where we trust this perturbation theory only up to 8%. Without four-phonon scattering, whose calculated rates are unsure once they are so high, the mean width would be 8.1%. The solution itself came to 0.91 W/(m K), as a mean over directions. That and the figures below may be far off, and count as no values. In our tests, crystals that were too anharmonic mostly came out at 0.4 to 0.9 times their measured conductivities, but CuI at 4 times. The force constants were fitted to the forces in 78 randomly displaced supercells, with Born charges found by perturbation theory with PBEsol+U, on the crystal as relaxed in that, with a U of 2.5 eV on Ir.", "By direction, the solution came to 0.71 W/(m K) along a, 1.08 along b and 0.84 along c, and its principal values are 0.62, 1.04 and 1.08. The lowest lies 28° from a.", "The forces are those of the antiferromagnetic state that was calculated, at 0 K. Its spins then have less symmetry than the crystal, so the fit averages the force constants over their domains, and misses the harmonic forces by 0.5%. Heat that the spins carry is left out, and so is their scattering of phonons. That scattering would lower the lattice's part, above all where the spins are disordered. In our test at 300 K, MnF₂, MnO and MnTe, and NiO and Fe₂O₃ with a U, came out at 0.7 to 1.4 times their measured conductivities, but Cr₂O₃ at 3.4 times.", "The heat capacity is 2.10 MJ/(m³ K). In displacements as large as classical thermal motion's, the cubic forces are 31% of the harmonic ones. The strongest bonds set that figure, which says little of a loosely held atom. Over all the modes, most of which carry little heat, the phonons' widths are on average 12.6% of their frequencies, and would be 8.1% without four-phonon scattering. Four-phonon collisions make 26% of the scattering of those that carry the heat.", "Half of the heat is carried by phonons below 49 cm⁻¹, and nine tenths below 176, in a spectrum that reaches 716 and whose widest gap runs from 417 to 580. Half is carried by free paths of over 4.0 nm, in modes that hold 1.3% of the heat capacity. Half is carried by phonons that are faster than 2.2 km/s, and half by those that live longer than 1.8 ps. These medians follow whichever modes still carry the heat, so more scattering can raise them.", "By frequency, in steps of 100 cm⁻¹ from zero, the shares of the heat are 79, 12, 2, 1, 0, 0 and 5%. By branch, counted from the lowest at each wavevector, the first 6 carry 17, 29, 30, 2, 1 and 1%, and the other 21 together 19%.", "These are the 8 modes with the largest shares of the heat on this mesh of 1,134 wavevectors, each with its number of equivalent wavevectors, its frequency, speed and lifetime, and their joint share: branch 3 at q = (0, 1/9, 0), ×2, 29 cm⁻¹, 4.8 km/s, 9.6 ps, 3.0%; branch 3 at q = (0, 0, 1/9), ×2, 26 cm⁻¹, 4.3 km/s, 9.8 ps, 2.5%; branch 3 at q = (1/7, 0, 0), ×2, 22 cm⁻¹, 4.3 km/s, 11 ps, 2.4%; branch 2 at q = (1/7, 1/9, 0), ×4, 21 cm⁻¹, 2.8 km/s, 11 ps, 2.0%; branch 2 at q = (0, 1/9, 1/9), ×4, 24 cm⁻¹, 2.8 km/s, 9.9 ps, 1.8%; branch 3 at q = (1/7, 1/9, −1/9), ×4, 33 cm⁻¹, 4.1 km/s, 4.7 ps, 1.8%; branch 3 at q = (0, 1/9, 1/9), ×4, 35 cm⁻¹, 4.1 km/s, 3.9 ps, 1.6%; branch 3 at q = (1/7, 1/9, 0), ×4, 33 cm⁻¹, 4.2 km/s, 3.1 ps, 1.2%. The modes nearest Γ also stand for the longer waves that the mesh misses, so their shares, and those of the lowest frequencies, depend on the mesh. The four-phonon rates are sampled at random, so the lifetime and share of a mode that is scattered mostly that way can be far off.", "It would be 30% higher without four-phonon scattering, the same with one isotope of each element, and the same by relaxation times, which treat every collision as resisting the flow. Tunnelling between modes gives 35% of it, or 0.32 W/(m K), which is left out of the shares of the heat above. Our own correction for the longest sound waves, which phono3py's mesh samples poorly, gives 7% of the conductivity. In grains of 100 nm, whose walls scatter every phonon, it is 0.85 W/(m K), or 93% as much. That includes 0.32 W/(m K) of tunnelling, which was calculated again with the walls' scattering added to the modes' widths. Of the heat in those grains, tunnelling aside, half is carried below 53 cm⁻¹ and nine tenths below 194, and the lowest three branches carry 74%. With tunnelling, the conductivity within such a grain is 0.67 W/(m K) along a, 1.01 along b and 0.78 along c. Tunnelling isn't calculated again for the mean values without four-phonon scattering and with one isotope of each element, but is held at 0.32 W/(m K).", "By the fitted force constants, the lowest optical mode at Γ is 108 cm⁻¹, with 72% of its kinetic energy on K (46% on K1 and 26% on K2) and 25% on Ir; and the lowest mode of the waves that double the cell, at q = (0, 0, 1/2), is 42 cm⁻¹, moving the atoms mostly along a, with 57% of its kinetic energy on Ir, 25% on K (23% on K2) and 19% on O. A mode can be low because its atoms are heavy, so these shares needn't show which atom is held most loosely.", "At 600 K its phonons are strongly damped. Heat then also shifts their frequencies, which is left out, and can change the value by a third or more.", "A separate calculation of its harmonic spectrum, by frozen waves, found no imaginary mode at its own wavevectors.", "The remaining notes are on the crystal's structure and ground state.", "Without a U, the gap in r²SCAN of a compound with moments on an open d shell can be several times too narrow."]}, "run_times": {"this_property": ["Drawing of randomly displaced supercells: 2 s on 4 vCPUs (AMD EPYC).", "r²SCAN single point, 82 runs (spin-polarised): from 16 s (54 atoms, 6 k-points) to 81 s (90 atoms, 12 k-points) on 16 vCPUs (AMD EPYC), summing to 48 min.", "PBEsol+U single point, 4 runs (18 atoms, spin-polarised): from 9 s (18 k-points, light settings) to 17 s (32 k-points) on 4 vCPUs (AMD EPYC), summing to 53 s.", "PBEsol+U single point, 2 runs (18 atoms, spin-polarised): 14 s (120 k-points) and 18 s (144 k-points) on 16 vCPUs (AMD EPYC).", "PBEsol+U search for the lowest filling of the orbitals, 2 runs (18 atoms, 8 k-points, spin-polarised, light settings): 7 to 8 s each on 4 vCPUs (AMD EPYC).", "PBEsol+U relaxation (18 atoms, 60 k-points, spin-polarised, 5 steps): 14 s on 16 vCPUs (AMD EPYC).", "PBEsol+U single point with band energies, 2 runs (18 atoms, 120 k-points, spin-polarised): 15 s (bands at 14 k-points) and 47 s (bands at 216 k-points) on 16 vCPUs (AMD EPYC).", "PBEsol+U DFPT permittivity and Born charges with their ground state (18 atoms, 72 k-points, further k-points of its own for the field's response, spin-polarised): 55 s on 16 vCPUs (AMD EPYC).", "phono3py and FourPhonon, phonon Boltzmann transport with three-phonon scattering and randomly sampled four-phonon processes, after a fit of force constants to given forces (9 atoms, 1,134 three-phonon q-points): 4.5 min on 16 vCPUs (AMD EPYC).", "Together these used 15 vCPU-hours."]}}